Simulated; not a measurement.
{"formula": "ZnWO3F2", "space_group": "Cmcm", "property": "point defect", "of": {"defect": "Cl on O's site", "site": ["O", "8f", 0, 0.157, 0.11]}, "method": {"name": "r²SCAN supercell at one k-point, searched from several starting structures in PBEsol, relaxed in VASP, given its energies by single points in our DFT code, corrected for its size, and set against HSE06's band edges", "program": "VASP 6.6.1 for the supercells' structures, with our DFT code for their energies, our DFT code for the band edges and the permittivity, our DFT code for the search for higher spins, and pydefect 0.10.1 for the correction", "known_error": "Twenty donors' levels were 0.15 eV from measured ones on average, but the seven deeper than 0.1 eV were 0.4 off and the worst 1.4; formation energies were 0.5 eV off for Schottky and Frenkel pairs, nearly all in halides, and a like calculation of neutral oxygen vacancies was 0.8 eV off. All those tests but the oxygen vacancies' had VASP's energies for the supercells, and not our DFT code's. For those energies the cells weren't relaxed again in our DFT code, which would usually change the energies only slightly. A capture's relaxation and emission peak are more sensitive to that."}, "notes": ["The remaining notes are on the crystal's structure and ground state.", "In a wide-gap oxide of Ti, V, Nb, Ta, Mo or W, the gap in r²SCAN is typically 0 to 15% below the measured edge of absorption, by our tests."], "caution": "Some of these results are doubtful; see the notes after them.", "structure": {"cell": {"a": 3.655, "b": 10.042, "c": 9.627}, "sites": [["Zn", "4a", 0, 0, 0], ["W", "4c", 0, 0.2686, 0.25], ["O", "4c", 0, 0.8136, 0.25], ["O", "8f", 0, 0.157, 0.11], ["F", "8f", 0, 0.4296, 0.1095]], "relaxed_in": "r²SCAN", "starting_structure": "a calculated one from the Open Quantum Materials Database"}, "values": {"host_band_gap_eV": 5.04, "stable_charges": [1, 0, -1], "transition_levels": [{"charges": "+1/0", "above_valence_band_eV": 3.94, "below_conduction_band_eV": 1.09}, {"charges": "0/-1", "above_valence_band_eV": 5.02, "below_conduction_band_eV": 0.02}], "formation_energy_with_fermi_level_at_valence_band_top_eV": {"+1": -2.44, "0": 1.51, "-1": 6.53}, "formation_energy_with_fermi_level_in_mid_gap_eV": 0.08, "growth_for_these_energies": {"favours_the_defect": "most", "chemical_potentials_from_elements_at_0_K_eV": {"Cl": -1.25, "O": -2.29}, "in_equilibrium_with": ["the phases into which the crystal would decompose, in its place", "solid ZnF₂ from the Materials Project", "solid WO₃ from the Materials Project", "solid ZnCl₂ from the Materials Project", "solid W₉O₂₆ (structure by analogy)", "solid WO₂F₂ from the Materials Project"]}, "unpaired_electrons": {"+1": 0, "0": 1, "-1": null}, "capture_of_a_carrier": {"charge_before": 0, "captures": "hole", "zero_phonon_line_eV": 3.94, "relaxation_energy_eV": 1.03, "mean_phonon_energy_meV": 88, "huang_rhys_factor": null, "classical_barrier_to_nonradiative_capture_eV": 2.07, "emission_peak_if_radiative_eV": 2.92, "emission_width_at_300_K_eV": 0.73}}, "ground_state": {"method": "r²SCAN", "program": "our DFT code", "energy_above_hull_meV_per_atom": 14, "magnetic_order": "none"}, "notes_on_the_results": {"notes": ["Charges from +1 to −1 were calculated, in a supercell of 70 atoms whose images lie 9.6 Å apart. There, at one mean-value k-point, away from Γ, VASP relaxed 14 defect structures with PBEsol, and then, with r²SCAN, the best at each charge that the defect held. A relaxation stops, often at its first step in the second functional, once it is predicted to gain under 4 meV more in the first or 8 meV in the second, and that gain is counted. One that runs out of steps may have up to 50 meV left. The size correction (after Kumagai and Oba) uses a static permittivity of 9 to 62 by axis. Of two sites it is on the one that is lowest at a charge of +1, by 0.71 eV in PBEsol. Its other charges were started only there, and on another site its levels may differ.", "Aligned by the mean electrostatic potential, HSE06's valence-band top lies 0.82 eV below r²SCAN's, and its conduction-band bottom 0.42 eV above r²SCAN's, whose gap is 3.81 eV with the supercell's settings. These values leave out spin–orbit coupling, which narrows the ground state's gap by 0.03 eV. Unless it is said below, a deep level stays put while those edges move, so its depth changes by that edge's shift.", "The formation energies and levels are from single points in our DFT code with r²SCAN, at the same k-point, on the structures that VASP relaxed: the perfect cell's and the defect's at charges of +1, 0 and −1. The elements' energies are our DFT code's too, as the chemical potentials are. The structures, the spins, the orbitals that decide which states count and the relaxation that follows a capture are VASP's. So are r²SCAN's own gap and band edges above, and the energy by which the perfect crystal traps a carrier, which therefore compares only roughly with the energies here.", "At a charge of +1, it has 1 Zn at 2.23 Å and 1 W at 2.34 Å, where O had 1 W at 1.75 Å and 1 Zn at 1.90 Å, and lies 0.5 Å off the site, and one Zn atom has moved 0.8 Å off its site. At a charge of 0, with one unpaired electron and 73% of the atoms' spin on one W, it has 1 Zn at 2.21 Å and 1 W at 2.37 Å, where O had 1 W at 1.75 Å and 1 Zn at 1.90 Å, and lies 0.5 Å off the site, and one Zn atom has moved 0.7 Å off its site. At a charge of −1, it has 1 Zn at 2.19 Å and 1 W at 2.39 Å, where O had 1 W at 1.75 Å and 1 Zn at 1.90 Å, and lies 0.5 Å off the site, and one Zn atom has moved 0.7 Å off its site.", "These energies put the crystal 14 meV per atom above its competing phases of other formulas, which is within the functional's error, so it is taken as level with them, which narrows the chemical potentials' range or fixes them.", "Where a closed shell's last filled and first empty orbitals lay close in energy and were at least partly localised, our DFT code relaxed it in r²SCAN both without spin and as a triplet. For the charge of −1, where they lay 0.19 eV apart, the triplet puts an electron into the conduction band, and so isn't counted as a state of the defect; its total energy is 0.03 eV higher than the closed shell's. With the true, wider gap the defect might hold such a triplet, so the spin at −1 is unsure in r²SCAN. No state with opposed spins and no net moment was sought.", "At a charge of 0 the defect can capture a hole from the valence-band top, which frees 3.94 eV. The atoms then move, by 3.6 amu^½ Å in mass-weighted distance, and give 1.03 eV to phonons, so the emission peaks at 2.92 eV. Of that relaxation, 0.47 eV is the correction for the cell's size, mostly for the ions' polarisation beyond it. The motion and its forces are only those within the cell. By the forces that set off that motion, the phonons' mean energy is 88 meV, and so the Huang–Rhys factor is 12. That makes the band 0.71 eV wide at half its height in the cold, and 0.73 eV at 300 K. The two states' parabolas cross 2.1 eV up, which is the classical barrier to capture without light. Any error in HSE06's gap passes into these energies. Stiff modes rule the phonons' mean energy, and far softer ones the atoms' motion, so that Huang–Rhys factor can't be trusted. The hole is taken from its band's edge, though by this method it first traps itself in this crystal, by 1.04 eV, which would lower the zero-phonon line by as much. In our tests in GaN, this method's emission peaks were 0.15 to 0.9 eV too low.", "Cl₂, F₂ and O₂ are taken as no richer than at 1000 K and 1 bar, and all else is at 0 K. With the Fermi level less than 2.44 eV above the valence-band top its energy is below zero, so it would form until it had pushed the Fermi level back. The supercell's shape and volume were held, and the strain around this Cl reaches its images, so the formation energies may be too high or too low.", "The level (0/−1) lies inside r²SCAN's own conduction band, and would leave the gap if it moved with that edge to HSE06's. The level (0/−1) lies so near the conduction-band bottom that the charge −1 may not be stable. By this method, the last electron at a charge of −1 is bound hardly more deeply, if at all, than one that traps itself in the perfect crystal, which gains 0.40 eV with its self-interaction avoided. So it may belong or pass to the host, and that charge may not be stable. Only the nearest neighbours are listed, so longer bonds may be left out. In such a compound of W, HSE06's gap may be too wide as well as too narrow, and the levels' depths err with it. The edges' error also passes into the formation energies of charged states, and of those with a shallow or localised carrier.", "The remaining notes are on the crystal's structure and ground state.", "The crystal's relaxation began in space group P2_1/m with 14 atoms in the primitive cell, and ended within 0.03 Å of the higher symmetry of space group Cmcm."]}, "run_times": {"this_property": ["Our DFT code, r²SCAN single point, 2 runs (14 atoms): 8 s (60 k-points) and 16 s (234 k-points) on 4 vCPUs (AMD EPYC).", "Our DFT code, HSE06 single point with band energies (14 atoms, 30 k-points, bands at 7 k-points): 61 s on 16 vCPUs (AMD EPYC).", "Our DFT code, r²SCAN single point with band energies (14 atoms, 108 k-points, bands at 4 k-points): 12 s on 4 vCPUs (AMD EPYC).", "Our DFT code, r²SCAN DFPT Γ-point phonons, permittivity and Born charges with their ground state (14 atoms, 60 k-points, further k-points of its own for the field's response): 36 s on 16 vCPUs (AMD EPYC).", "pydefect, finite-size charge corrections, 15 runs: 2 to 3 s each on 4 vCPUs (AMD EPYC), summing to 39 s.", "Our DFT code, r²SCAN relaxation of a supercell's atoms, to compare its spins, 2 runs (70 atoms, 1 k-point): 2.5 min (3 steps) and 6.5 min (spin-polarised, 4 steps) on 4 vCPUs (Intel Xeon).", "Our DFT code, r²SCAN single point, 4 runs (70 atoms, 1 k-point): from 16 s to 58 s (spin-polarised) on 4 vCPUs (Intel Xeon), summing to 2.3 min.", "Its runs, timed or not, include those on the perfect crystal, and any on an element, but not those behind its hull of competing phases."]}}